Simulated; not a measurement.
{"material": "amorphous SiO₂/largely crystalline HfO₂ with an oxide layer of 75% B and 25% Ag", "family": "dipole layers between amorphous silica and largely crystalline hafnia", "design": {"dopant": "Ag", "codopant": "B", "share": 75}, "added_cations_1e14_per_cm2": {"Ag": 1.81, "B": 5.44}, "method": "Learned potentials made this structure. NEP89 quenched the two films, and PET-MAD relaxed them, and then, with every mass set to 25 u, melted the middle of the stack at 5000 K, held it at 3200 K for 4.5 ps, cooled it to 1400 K in 9 ps and then to 100 K, and relaxed it. r²SCAN at 500 eV (PAW, Γ point, dipole correction) then relaxed it for up to 12 steps, towards 0.12 eV/Å. Atoms tagged 0 stayed where the potentials put them, and those tagged 2 moved as one body. The undoped stacks' and crystalline oxides' values were calculated beforehand in the DFT code, with the same PAW files. A threshold shift is the vacuum step of a blank, which is the same stack with a layer of HfO₂, less this stack's.", "check_against_measurements": "This method missed its check: for six elements, differences between mean shifts were 0.32 V off, where 0.25 was allowed and predicting no change gives 0.44. That supports a large change's direction, and not its size. The other quantities are unchecked. No measured shift was compared for Ag. No measured shift was compared for B.", "limits": "There is no silicon channel, gate metal or fixed charge, and the layer was put at the interface by hand. The potentials have no explicit long-range electrostatics. PET-MAD's energies favour large dipoles more than r²SCAN's do, so it probably exaggerates differences between layers. The slab's free faces can set its gap. The melt's height is fixed by an assumed volume for each oxide, which the added thickness mostly repeats.", "note": "This is one small glass. Its step scatters from glass to glass by 0.6 to 1.2 V, depending on the layer, so only the mean of many is a prediction. A state's shares are as the DFT code divides it among the atoms, and another division would give other shares.", "zero_of_the_shifts": "The blank only adds HfO₂ to HfO₂, which should shift nothing, yet its vacuum step lies 0.26 ± 0.05 V from that of the stack with no layer, for an unknown cause. So the zero of these shifts is unsure by about that much, and those from the blank were mostly more negative than the measured ones.", "threshold_shift_of_all_cells_V": {"mean": -0.613, "standard_error": 0.095, "cells": 127, "mean_from_the_stack_with_no_layer": -0.352}, "r2SCAN": {"vacuum_step_hafnia_less_silica_eV": -1.435, "slab_gap_eV": 3.137, "highest_filled_state_shares": {"O": 0.38, "Si": 0.0, "Hf": 0.04, "B": 0.0, "Ag": 0.58}, "lowest_empty_state_shares": {"O": 0.39, "Si": 0.03, "Hf": 0.13, "B": 0.02, "Ag": 0.43}, "threshold_shift_V": 0.206, "largest_force_left_eV_per_angstrom": 0.068, "dopants": {"Ag": {"effective_coordination_number": 2.54, "oxygen_bond_angstrom": 2.239, "share_of_its_oxygens_on_Si": 0.2, "share_of_its_oxygens_on_Hf": 0.8}, "B": {"effective_coordination_number": 2.99, "oxygen_bond_angstrom": 1.372, "share_of_its_oxygens_on_Si": 0.12, "share_of_its_oxygens_on_Hf": 0.69}}, "Si_O_Si_bridges": 46, "oxygens_on_one_Si": 4, "O_O_bonds": 0}, "structure_from_the_learned_potentials": {"cell_angstrom": [10.5, 10.5, 29.0], "elements": "O Si O O Si Si O O O O O Si O Si O Si O O Si O O O O Si Si O Si O Si O Si O O O Si Si O O Si O O O Si O Si O Si Si Si O O O Si Si O O O Si O O O O O O O Si O O O O O O O O O Hf Hf O O O O O O O O Hf O O O O O O O Hf O O O O O O Hf Hf O O O O Hf O Hf Hf O O O Hf Hf O O O O Hf O O O Hf O Hf O O O Hf Hf Hf O Hf O Hf O Hf Hf Hf Hf O O Hf O O B B O O B B B O O O O O B O Ag Ag", "tags": "100000110010011000101101101111001010101110010001001100001110001000001010212211122222122112221212211112211111122111121221112122222222221111221111111111111111111111", "positions_angstrom": [[8.293, 9.562, 9.742], [5.124, 1.172, 6.341], [5.323, 3.706, 8.679], [8.865, 1.651, 6.044], [7.66, 2.62, 6.563], [10.136, 1.412, 7.014], [0.705, 0.669, 17.863], [3.873, 0.421, 10.357], [8.237, 4.099, 6.311], [4.528, 6.225, 8.685], [10.295, 9.14, 11.965], [8.641, 9.618, 8.171], [7.549, 8.554, 5.32], [2.927, 1.533, 12.919], [2.93, 2.941, 12.162], [0.167, 6.698, 8.705], [8.772, 8.165, 7.469], [3.753, 8.69, 9.146], [2.911, 9.987, 9.475], [9.89, 0.076, 7.893], [1.587, 2.822, 9.899], [4.524, 0.981, 12.656], [0.75, 8.021, 7.909], [9.627, 7.672, 11.568], [0.651, 10.405, 11.333], [2.434, 0.303, 8.205], [7.172, 8.848, 10.685], [8.034, 7.96, 11.7], [2.329, 3.804, 10.948], [3.481, 4.517, 10.153], [5.025, 7.752, 8.73], [9.002, 6.321, 5.501], [6.052, 1.802, 10.432], [10.246, 2.674, 8.043], [10.086, 3.815, 14.685], [6.013, 2.256, 8.876], [9.738, 3.818, 10.51], [3.163, 4.462, 7.282], [10.497, 2.57, 9.727], [1.346, 4.93, 11.541], [6.237, 9.928, 11.471], [3.552, 1.296, 5.961], [1.809, 5.321, 6.98], [1.691, 0.596, 12.414], [9.44, 5.14, 6.529], [1.423, 5.681, 8.533], [2.34, 0.419, 6.595], [10.27, 4.696, 11.831], [8.935, 7.883, 5.861], [7.305, 10.165, 7.447], [1.597, 9.613, 10.297], [10.076, 3.686, 13.066], [4.047, 4.688, 8.674], [1.264, 8.144, 6.36], [5.156, 1.198, 7.979], [0.493, 4.634, 6.259], [6.199, 7.93, 9.806], [5.21, 0.645, 11.196], [8.537, 3.977, 15.146], [9.471, 5.82, 8.007], [0.996, 1.225, 6.189], [10.416, 8.448, 5.456], [9.749, 6.19, 12.283], [2.024, 6.709, 6.113], [6.22, 2.295, 5.851], [6.49, 9.203, 6.398], [7.465, 2.416, 8.167], [5.609, 8.139, 7.254], [10.185, 7.268, 10.101], [2.268, 9.375, 6.073], [10.305, 1.117, 10.553], [5.518, 10.246, 5.664], [4.421, 5.024, 23.63], [3.045, 5.158, 19.399], [6.905, 10.272, 21.863], [8.38, 3.273, 23.25], [9.717, 6.859, 19.539], [5.581, 6.714, 18.022], [2.72, 9.657, 16.648], [1.655, 3.27, 21.864], [4.423, 8.522, 23.627], [6.902, 3.274, 21.867], [9.628, 3.281, 21.662], [4.423, 1.522, 23.628], [6.825, 5.212, 16.173], [5.79, 5.024, 22.157], [4.38, 10.275, 21.67], [6.093, 5.038, 12.5], [4.758, 3.957, 14.343], [1.655, 6.769, 21.866], [1.981, 1.518, 23.678], [9.675, 1.525, 23.616], [5.251, 1.474, 19.791], [0.542, 5.02, 22.149], [8.348, 5.402, 19.138], [7.235, 8.524, 23.678], [1.98, 5.017, 23.679], [0.337, 1.474, 20.001], [10.399, 8.794, 16.93], [7.649, 3.192, 18.153], [4.14, 3.045, 16.029], [0.545, 8.519, 22.147], [4.377, 6.775, 21.672], [5.553, 4.936, 20.04], [7.9, 10.49, 17.822], [8.759, 6.353, 15.51], [6.645, 1.47, 18.079], [2.662, 4.177, 16.669], [9.244, 10.353, 19.403], [0.545, 1.519, 22.146], [7.236, 1.522, 23.677], [5.496, 8.51, 20.105], [0.319, 5.245, 15.073], [1.325, 0.984, 15.881], [3.992, 3.361, 19.608], [1.981, 8.521, 23.678], [2.854, 1.716, 14.516], [6.904, 6.772, 21.868], [1.658, 10.27, 21.861], [1.424, 4.727, 18.144], [0.415, 8.732, 19.939], [5.009, 3.563, 17.896], [9.674, 5.025, 23.623], [9.262, 3.355, 19.474], [9.675, 8.521, 23.618], [8.381, 6.771, 23.251], [4.375, 3.278, 21.672], [9.628, 6.774, 21.662], [7.233, 5.022, 23.68], [3.126, 3.269, 23.256], [8.381, 10.271, 23.248], [5.792, 1.522, 22.156], [9.631, 10.273, 21.662], [3.128, 10.269, 23.254], [2.236, 2.574, 19.013], [6.613, 4.973, 18.122], [8.232, 1.507, 19.837], [4.403, 6.755, 19.562], [3.127, 6.769, 23.256], [5.793, 8.523, 22.156], [4.259, 10.024, 19.616], [0.248, 4.948, 20.065], [8.496, 8.439, 19.445], [1.459, 8.913, 18.206], [0.447, 9.99, 14.976], [0.26, 2.499, 15.281], [8.024, 5.168, 15.584], [3.674, 0.067, 17.019], [2.385, 0.182, 19.33], [0.15, 7.624, 14.871], [5.435, 4.53, 13.401], [10.087, 6.414, 15.155], [0.12, 8.806, 15.581], [5.933, 1.906, 16.253], [3.262, 1.368, 16.858], [4.862, 10.303, 17.675], [10.385, 3.535, 17.909], [0.81, 6.708, 18.188], [1.451, 1.308, 19.062], [3.18, 8.251, 19.052], [5.972, 1.181, 14.31], [7.026, 8.372, 17.59]]}, "structure_after_r2SCAN": {"cell_angstrom": [10.5, 10.5, 29.0], "elements": "O Si O O Si Si O O O O O Si O Si O Si O O Si O O O O Si Si O Si O Si O Si O O O Si Si O O Si O O O Si O Si O Si Si Si O O O Si Si O O O Si O O O O O O O Si O O O O O O O O O Hf Hf O O O O O O O O Hf O O O O O O O Hf O O O O O O Hf Hf O O O O Hf O Hf Hf O O O Hf Hf O O O O Hf O O O Hf O Hf O O O Hf Hf Hf O Hf O Hf O Hf Hf Hf Hf O O Hf O O B B O O B B B O O O O O B O Ag Ag", "tags": "100000110010011000101101101111001010101110010001001100001110001000001010212211122222122112221212211112211111122111121221112122222222221111221111111111111111111111", "positions_angstrom": [[8.283, 9.568, 9.74], [5.124, 1.172, 6.341], [5.323, 3.706, 8.679], [8.865, 1.651, 6.044], [7.66, 2.62, 6.563], [10.136, 1.412, 7.014], [0.5, 0.605, 17.925], [3.86, 0.427, 10.367], [8.237, 4.099, 6.311], [4.528, 6.225, 8.685], [10.294, 9.118, 11.966], [8.641, 9.618, 8.171], [7.549, 8.554, 5.32], [2.885, 1.498, 12.981], [2.918, 2.897, 12.195], [0.167, 6.698, 8.705], [8.772, 8.165, 7.469], [3.753, 8.69, 9.146], [2.909, 9.988, 9.481], [9.89, 0.076, 7.893], [1.583, 2.801, 9.914], [4.483, 0.948, 12.696], [0.75, 8.021, 7.909], [9.615, 7.658, 11.569], [0.639, 10.39, 11.335], [2.434, 0.303, 8.205], [7.161, 8.856, 10.687], [8.023, 7.96, 11.695], [2.328, 3.768, 10.977], [3.466, 4.492, 10.153], [5.025, 7.752, 8.73], [9.002, 6.321, 5.501], [6.024, 1.806, 10.438], [10.246, 2.674, 8.043], [9.916, 3.747, 14.711], [6.013, 2.256, 8.876], [9.737, 3.804, 10.516], [3.163, 4.462, 7.282], [10.493, 2.558, 9.734], [1.333, 4.868, 11.599], [6.221, 9.937, 11.466], [3.552, 1.296, 5.961], [1.809, 5.321, 6.98], [1.656, 0.566, 12.441], [9.44, 5.14, 6.529], [1.423, 5.681, 8.533], [2.34, 0.419, 6.595], [10.246, 4.67, 11.856], [8.935, 7.883, 5.861], [7.305, 10.165, 7.447], [1.592, 9.613, 10.295], [9.972, 3.674, 13.088], [4.047, 4.688, 8.674], [1.264, 8.144, 6.36], [5.156, 1.198, 7.979], [0.493, 4.634, 6.259], [6.199, 7.926, 9.806], [5.182, 0.654, 11.227], [8.362, 3.864, 15.168], [9.471, 5.82, 8.007], [0.996, 1.225, 6.189], [10.416, 8.448, 5.456], [9.749, 6.18, 12.274], [2.024, 6.709, 6.113], [6.22, 2.295, 5.851], [6.49, 9.203, 6.398], [7.465, 2.416, 8.167], [5.609, 8.139, 7.254], [10.167, 7.269, 10.093], [2.268, 9.375, 6.073], [10.294, 1.104, 10.554], [5.518, 10.246, 5.664], [4.08, 4.775, 23.81], [2.751, 4.92, 19.561], [6.564, 10.024, 22.042], [8.039, 3.024, 23.429], [9.416, 6.602, 19.713], [5.251, 6.433, 18.173], [2.444, 9.421, 16.831], [1.314, 3.021, 22.044], [4.082, 8.273, 23.807], [6.561, 3.025, 22.047], [9.287, 3.033, 21.842], [4.082, 1.274, 23.807], [6.681, 4.983, 16.382], [5.449, 4.775, 22.337], [4.04, 10.026, 21.85], [6.258, 5.136, 13.181], [4.584, 3.883, 14.586], [1.314, 6.521, 22.046], [1.64, 1.269, 23.857], [9.334, 1.276, 23.796], [4.927, 1.228, 19.992], [0.201, 4.772, 22.329], [8.051, 5.155, 19.335], [6.894, 8.276, 23.858], [1.639, 4.769, 23.859], [0.004, 1.23, 20.129], [10.105, 8.633, 17.097], [7.358, 2.93, 18.368], [3.928, 2.84, 16.177], [0.204, 8.27, 22.326], [4.036, 6.526, 21.851], [5.252, 4.7, 20.223], [7.577, 10.214, 18.022], [8.52, 6.224, 15.635], [6.342, 1.21, 18.283], [2.385, 3.892, 16.852], [8.881, 10.055, 19.63], [0.204, 1.27, 22.326], [6.895, 1.273, 23.857], [5.162, 8.274, 20.282], [0.106, 5.182, 15.156], [1.097, 0.909, 15.996], [3.708, 3.128, 19.778], [1.64, 8.272, 23.857], [2.739, 1.629, 14.581], [6.563, 6.524, 22.047], [1.317, 10.022, 22.04], [1.141, 4.49, 18.308], [0.083, 8.501, 20.088], [4.746, 3.32, 18.074], [9.333, 4.777, 23.803], [8.983, 3.077, 19.642], [9.334, 8.273, 23.798], [8.04, 6.522, 23.43], [4.035, 3.03, 21.852], [9.287, 6.525, 21.841], [6.892, 4.774, 23.86], [2.785, 3.02, 23.436], [8.041, 10.023, 23.427], [5.452, 1.274, 22.335], [9.29, 10.025, 21.841], [2.787, 10.02, 23.433], [1.952, 2.343, 19.211], [6.352, 4.727, 18.302], [7.887, 1.225, 20.034], [4.104, 6.512, 19.731], [2.786, 6.52, 23.436], [5.452, 8.275, 22.335], [3.915, 9.786, 19.798], [-0.054, 4.706, 20.24], [8.153, 8.156, 19.671], [1.17, 8.672, 18.356], [0.15, 9.917, 15.177], [0.093, 2.431, 15.304], [7.833, 5.013, 15.694], [3.393, -0.162, 17.179], [2.039, -0.069, 19.491], [-0.134, 7.558, 14.995], [5.438, 4.545, 13.875], [9.84, 6.328, 15.266], [-0.17, 8.713, 15.748], [5.682, 1.672, 16.427], [3.028, 1.14, 16.95], [4.564, 10.086, 17.879], [10.088, 3.318, 18.071], [0.507, 6.474, 18.346], [1.142, 1.096, 19.184], [2.864, 8.0, 19.231], [5.82, 0.921, 14.486], [6.688, 8.108, 17.731]]}, "run_times": ["melt and quench of 2 cells with the learned potential PET-MAD, 64 runs (162 atoms): 2,825 to 5,617 s each on 4 vCPUs (AMD EPYC, Intel Xeon).", "r²SCAN relaxation, 127 runs (162 atoms): 125 to 1,172 s each on 16 vCPUs (AMD EPYC, Intel Xeon).", "HSE06 single point, 4 runs (162 atoms): 470 to 717 s each on 16 vCPUs (AMD EPYC, Intel Xeon)."]}